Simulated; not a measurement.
{"formula": "Li4OsO5", "space_group": "I4/m", "property": "Bader charges", "method": {"name": "r²SCAN, with Bader's analysis of the density", "program": "our DFT code", "known_error": "In our tests on over 100 crystals, our DFT code's and VASP's mean charges of an element differed by 0.01 e in the median, and by about 0.3 e at most, in perchlorates, where our DFT code's match a calculation with all the electrons."}, "notes": ["A Bader charge is not an oxidation state: in a salt it's usually smaller, and in an alloy it also counts how the atoms share the space.", "Our own script averages the atoms' charges, and gives any maximum of the density on a bond between two like atoms of a non-metal or metalloid to those atoms.", "The values leave out spin–orbit coupling.", "The remaining notes are on the crystal's structure and ground state.", "The magnetic orders were compared without spin–orbit coupling, which is strong on Os, and can change which is lowest.", "r²SCAN can choose the wrong magnetic order, or give one to a crystal that really has none."], "caution": "The crystal's structure or ground state is in some doubt; see the notes after the results.", "values": {"mean_charges_e": {"Li": 0.9, "Os": 2.54, "O": -1.23}, "mean_basin_volumes_Å3": {"Li": 2.8, "Os": 9.9, "O": 12.9}}, "structure": {"cell": {"a": 6.58, "c": 3.954}, "sites": [["Li", "8h", 0.1883, 0.3986, 0], ["Os", "2a", 0, 0, 0], ["O", "2b", 0, 0, 0.5], ["O", "8h", 0.0873, 0.7253, 0]], "relaxed_in": "r²SCAN", "starting_structure": "a calculated one, made by putting other elements into a structure from the Materials Project or the Crystallography Open Database and relaxing it with the learned potential PET-OMat"}, "ground_state": {"method": "r²SCAN", "program": "our DFT code", "energy_above_hull_meV_per_atom": 17, "magnetic_order": "antiferromagnetic"}, "notes_on_the_results": {"notes": ["The remaining notes are on the crystal's structure and ground state.", "The crystal lies 17 meV per atom above another structure of this formula, one from our own calculations in space group P-1.", "Without a U, the gap in r²SCAN of a compound with moments on an open d shell can be several times too narrow."]}, "run_times": {"this_property": ["Our DFT code, r²SCAN single point with Bader charges (20 atoms, 280 k-points, spin-polarised): 59 s on 16 vCPUs (Intel Xeon)."]}}